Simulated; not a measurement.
{"defect": "interstitial O", "place": "5.5 Å from the electrode's outer plane at interface 1, in the orthorhombic Hf₀.₅Zr₀.₅O₂", "stack": "orthorhombic Hf₀.₅Zr₀.₅O₂ between TiN(111) electrodes with 5.6 more O per nm²", "series": ["Interstitial O, in a stack of orthorhombic Hf₀.₅Zr₀.₅O₂ between TiN(111) electrodes with 5.6 more O per nm², by its depth"], "model": "The clean cell has 374 atoms and an area of 160 Å², with sides of 15.2 and 10.5 Å. It repeats the electrode and the oxide with no vacuum, so it's a shorted capacitor with two interfaces, whose outer planes of metal are 18.1 Å apart. The electrode is 7 atomic planes of rock-salt TiN(111), ending in Ti. It's strained by +1.6% and +1.3% in the plane, to fit the oxide, which has r²SCAN's lattice. The oxide has 9 O atoms beyond its formula for each interface. Its interior is polarised across the layers, from interface 2 towards interface 1, and its planes of Hf and Zr alternate. From interface 1 to 2, its planes of 12 cations have 20, 24, 25, 24, 24, 24 and 21 O atoms before, between and after them. The oxide's first layer at interface 1 is polarised the other way, which makes a head-to-head wall about 5 Å in, with an extra O atom. The learned potential PET-MAD annealed its faces from 2200 K, with springs that kept the electrode whole and the layers from mixing. r²SCAN took the lowest of 3 such stacks, tried 14 local disturbances on it (none of the last round lowered it by over 0.06 eV), and relaxed its atoms and period. It is one model, and a real interface has many structures. The Zr atoms at the head-to-head wall can trap electrons, which then count in the charge state of a defect beside them.", "method": "Plane-wave PAW DFT, with waves that fade out about a cutoff of 510 eV and end at 561, a shifted 2×2×1 k-mesh and 0.2 eV of Gaussian smearing, extrapolated to none. The meta-GGA r²SCAN and the screened hybrid HSE06 each relaxed all the atoms, and the meta-GGA LAK is a single point on r²SCAN's structures. Each functional's last run had a search for lower electronic states, and a free spin unless a note says otherwise. A hybrid gives the oxide the widest gap of these, and is the least suited to the metal. The learned potential PET-MAD relaxed 26 starts at this site. r²SCAN relaxed 3 of the resulting forms, and then the lowest with its ions moved as for a higher and a lower charge. HSE06 began from r²SCAN's lowest, from any near rival of another charge, and with those moves if a level lay near the Fermi level. Before r²SCAN's lowest form was chosen, another learned potential relaxed 64 distortions of the best so far, and r²SCAN relaxed 1 of the new forms that it gave. The lattice is the clean stack's. Every formation energy includes r²SCAN's step to a 4×4×1 mesh, which is +0.00 eV. The oxide's band edges are its bulk's in the same functional, lined up by the potential at its inner atoms. The cell is neutral, so any charge on the defect comes from the electrodes, whose Fermi level sets it. Every value is for this cell's 6.3 × 10¹³ defects per cm², with no correction to a lone defect. Inside the oxide that density favours smaller charges, lowers a positive defect's levels and raises a negative one's. No value has vibrations or temperature.", "known_errors": "Against 10 measured barriers for electrons, in stacks with stoichiometric interfaces, HSE06 was 1.34 eV off on average (42% of their size), mostly too low. That failed our check, as it did no better between like cases than predicting no change. Against 8 measured barriers for electrons, in stacks with oxidised interfaces, HSE06 was 0.80 eV off on average (25% of their size), mostly too low. That failed our check, as it did no better between like cases than predicting no change. A defect's shift of the barrier had the measured sign in 9 of 9 cases in HSE06, as a median over sites, though 7 of those medians were under 0.1 eV. No formation energy or size of a shift was checked. Where this model's barriers differ from a real gate's, a defect inside the oxide can take another charge there, and its energy differs by about its charge times that. In r²SCAN, doubling the cell's area (at one k-point) lowered the formation energies of charged defects inside the oxide by 0.07 to 0.21 eV in HfO₂ (four cases, averaging 3.5% of their mean size) and by 0.4 to 0.5 eV in SiO₂ (three, 23%). It moved two in amorphous Al₂O₃ by −0.1 and +0.7 eV, the second of which had rebuilt the small cell's glass, and two at an interface by up to 0.06 eV. A harder search, from other random starts, agreed within 0.02 eV in 22 of 23 sampled cases, and lowered one O vacancy in a glass by 1.4 eV (23%). Both used only PET-MAD. Further starts from another learned potential lowered 5 of 50 cases by over 0.1 eV, by a median of 0.4 eV (19%) and up to 4.8, and the method says whether this case had those. No search annealed, so a lower form can still be missed, above all in a glass.", "notes": ["In LAK and r²SCAN the oxide's inner atoms hold a little charge at the Fermi level, in the tails of the electrode's states or in states of their own.", "The clean oxide has filled states of its own in its gap, 1.1 eV under the Fermi level in r²SCAN.", "With a free spin HSE06 makes a false magnet of this electrode (0.19 μB on its average atom), so its values here have no spin.", "Only places within 3 to 4 Å of one void were tried."], "conventions": "A formation energy exchanges atoms with O₂ molecules. Edges and peaks count from the Fermi level, and the near atoms' places from the defect, with z rising through the oxide from interface 1 to 2. The barrier runs from the Fermi level to the oxide's conduction edge, and HSE06's is for its own relaxed stack. The bands' shift fades towards a far electrode because the two are shorted. A peak is one in the density of Kohn–Sham states on the oxide's atoms near the defect, between −5 and +2.8 eV, and isn't a charge transition level. An orbital of both spins that lay wholly on those atoms would count as two states. The defect's charge state counts from the clean site, and is inferred from the count of electrons, the spin and the electrode's gain of Bader electrons, where those agree. Other charge states are given if they were found within 0.7 eV in r²SCAN, or 0.35 in HSE06. The electrode's gain is a tenth to four fifths of the charge, since the oxide's polarisation offsets part of it, and its outer layer can take part.", "formation_energy_eV": {"HSE06": -4.02, "LAK": -4.11, "r²SCAN": -4.19}, "inferred_charge_state": {"HSE06": "−2", "LAK": "−2", "r²SCAN": "−2"}, "electron_barrier_of_the_clean_interface_eV": {"HSE06": 0.44, "LAK": 0.12, "r²SCAN": 0.15}, "agreement_of_the_functionals": {"formation_energy": "the same sign in all, with a spread of 0.17 eV, or 4% of its mean size"}, "relaxed_structure": {"HSE06": {"bonds_angstrom": {"O375": {"Zr192": 2.07, "Zr191": 2.07, "Hf228": 2.19}}, "broken_bonds_angstrom": {"O143–Hf156": 2.9, "O180–Zr192": 3.0}, "largest_move_of_a_host_atom_angstrom": {"within 5 Å": 0.76, "beyond": 0.19}, "near_atoms_angstrom": {"O375": [0.0, 0.0, 0.0], "Zr192": [-1.95, 0.65, -0.21], "Zr191": [0.82, -1.87, -0.35], "Hf228": [0.63, 0.22, 2.08], "O180": [-0.37, -1.12, -2.03], "O216": [-1.18, 1.15, 1.74], "O215": [-0.12, -1.72, 1.71], "O179": [-0.67, 1.88, -1.47], "O210": [2.2, -0.76, 0.92], "O205": [1.64, 1.8, 0.93], "O173": [2.03, -0.64, -1.68], "Hf156": [0.56, 0.5, -2.67], "O206": [-2.72, -0.97, 0.83], "Zr196": [3.07, 0.8, -0.39], "O170": [1.85, 1.89, -1.82], "Zr189": [0.89, 3.26, -0.36], "O169": [-3.01, -0.82, -1.85]}}, "r²SCAN": {"bonds_angstrom": {"O375": {"Zr192": 2.07, "Zr191": 2.1, "Hf228": 2.16}}, "broken_bonds_angstrom": {"O143–Hf156": 2.89}, "largest_move_of_a_host_atom_angstrom": {"within 5 Å": 0.65, "beyond": 0.19}}}, "other_minima_without_the_electronic_search": {"HSE06": [{"eV_higher": 0.11, "bonded_to": "two Hf and two Zr"}, {"eV_higher": 0.61, "bonded_to": "three Zr and one Hf"}], "r²SCAN": [{"eV_higher": 0.08, "bonded_to": "two Hf and two Zr"}, {"eV_higher": 0.61, "bonded_to": "three Zr and one Hf"}]}, "electrons": {"HSE06": {"oxide_edges_nearest_the_defect_in_the_clean_stack_eV": {"valence": -5.0, "conduction": 0.57}, "those_edges_as_the_layer_of_defects_shifts_them_eV": {"valence": -4.79, "conduction": 0.78}, "peaks_that_it_adds_in_that_gap": [{"eV": -4.52, "state": "filled", "states_on_the_near_atoms": 2.8, "mostly_on": ["O375", "O215"]}], "bader_electrons_gained_by_the_electrode": -0.89, "bader_charges": {"O375": -1.31, "Zr192": 2.71, "Zr191": 2.62, "Hf228": 2.77}, "their_changes_from_the_clean_stack": {"Zr192": -0.01, "Zr191": 0.05, "Hf228": 0.0}, "shift_of_the_oxide's_bands_eV_by_distance_from_that_interface": {"4 Å": 0.17, "7 Å": 0.21, "10 Å": 0.21, "12 Å": 0.17, "15 Å": 0.11}}, "LAK": {"oxide_edges_nearest_the_defect_in_the_clean_stack_eV": {"valence": -4.3, "conduction": 0.27}, "those_edges_as_the_layer_of_defects_shifts_them_eV": {"valence": -4.13, "conduction": 0.45}, "peaks_that_it_adds_in_that_gap": [{"eV": -3.9, "state": "filled", "states_on_the_near_atoms": 3.0, "mostly_on": ["O375", "O215"]}], "bader_electrons_gained_by_the_electrode": -0.82, "bader_charges": {"O375": -1.3, "Zr192": 2.69, "Zr191": 2.61, "Hf228": 2.78}, "their_changes_from_the_clean_stack": {"Zr192": -0.02, "Zr191": 0.04, "Hf228": 0.0}, "spin_on_the_near_atoms_muB": 0.0, "shift_of_the_oxide's_bands_eV_by_distance_from_that_interface": {"4 Å": 0.14, "7 Å": 0.17, "10 Å": 0.18, "12 Å": 0.15, "15 Å": 0.08}}, "r²SCAN": {"oxide_edges_nearest_the_defect_in_the_clean_stack_eV": {"valence": -4.16, "conduction": 0.3}, "those_edges_as_the_layer_of_defects_shifts_them_eV": {"valence": -3.99, "conduction": 0.46}, "peaks_that_it_adds_in_that_gap": [{"eV": -3.77, "state": "filled", "states_on_the_near_atoms": 2.9, "mostly_on": ["O375", "O215", "O180"]}], "bader_electrons_gained_by_the_electrode": -0.78, "bader_charges": {"O375": -1.28, "Zr192": 2.65, "Zr191": 2.57, "Hf228": 2.73}, "their_changes_from_the_clean_stack": {"Zr192": -0.02, "Zr191": 0.04, "Hf228": 0.0}, "spin_on_the_near_atoms_muB": 0.0, "shift_of_the_oxide's_bands_eV_by_distance_from_that_interface": {"4 Å": 0.13, "7 Å": 0.17, "10 Å": 0.17, "12 Å": 0.14, "15 Å": 0.08}}}, "run_times": ["search of the defect's forms with the learned potential PET-MAD (375 atoms): 743 s on 16 vCPUs (AMD EPYC).", "relaxation with r²SCAN, 9 runs (374 to 375 atoms): 123 to 5,660 s each on 32 vCPUs (AMD EPYC, AMD EPYC 9755, Intel Xeon).", "single point with r²SCAN, 2 runs (374 atoms): 703 to 991 s each on 32 vCPUs (AMD EPYC).", "relaxations with a learned potential, and not DFT (375 atoms): 17 s on one shared H100.", "single point with r²SCAN, 4 runs (375 atoms): 32 to 72 s each on one H100.", "single point with HSE06, 3 runs (374 atoms): 132 to 2,319 s each on one H200.", "relaxation with HSE06, 4 runs (374 to 375 atoms): 51 to 85 s each on one H100.", "single point with HSE06, 2 runs (375 atoms): 144 to 148 s each on one H100.", "single point with LAK (374 atoms): 1,137 s on 32 vCPUs (AMD EPYC).", "single point with LAK, 3 runs (375 atoms): 75 to 81 s each on one H100."]}